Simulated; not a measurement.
{"formula": "La5Ru2Ir", "space_group": "I4/mcm", "property": "relaxed structure and formation energy", "method": {"name": "r²SCAN", "program": "dft", "known_error": "On alloys and other crystals with few anions or none in our tests, it missed measured formation enthalpies by 0.05 eV per atom and volumes by 1.5% on average. Its competing phases and elements may have used any of our builds. Put on one zero, their energies agreed within 0.13 meV per atom in nine of ten, but about one magnetic run in fifty ended in another state."}, "notes": ["A learned potential took the relaxation's first steps, and DFT finished it. No distortion of lower symmetry was looked for, except any that an order of spins or orbitals brings, so the crystal may be unstable against one.", "The values with spin–orbit coupling rest on a further run, with no atom moved. All the others leave it out.", "The hull is built from a list of measured and predicted phases of these elements, in the same method. Most of those were relaxed by a learned potential and then loosely by DFT, which in a few left the potential's cell as it was.", "In our tests the cohesive energies of 22 transition metals missed by 0.4 eV per atom on average, and a compound carries its elements' errors in proportion.", "The states at the Fermi level are averaged over about 0.1 eV.", "A label such as La1 counts that element's sites, in the structure's order.", "The formation energy is relative to double hcp La, hcp Ru and fcc Ir.", "Our list of phases has no other structure of this formula, so none was compared."], "values": {"formation_energy_eV_per_atom": -0.376, "energy_above_hull_meV_per_atom": 67, "cohesive_energy_eV_per_atom": 5.3, "band_gap_eV": 0.0, "states_at_fermi_level_per_eV_per_atom": 0.83, "unenhanced_sommerfeld_coefficient_mJ_per_K2_per_mol_of_atoms": 1.97, "density_g_per_cm3": 8.7, "volume_Å3_per_atom": 25.97, "magnetic_order": "none", "formation_energy_with_spin_orbit_eV_per_atom": -0.371, "band_gap_with_spin_orbit_eV": 0.0, "states_at_fermi_level_with_spin_orbit_per_eV_per_atom": 0.8, "dimensions_of_bonding": 3, "is_polar": false, "nearest_neighbours_Å": {"La–Ru": 2.86, "La–Ir": 3.24}, "neighbours": {"La1": "4 Ru at 3.01 Å, 8 La at 3.45 Å and 2 Ir at 3.50 Å", "La2": "3 Ru (1 at 2.86 and 2 at 3.09 Å), 2 Ir at 3.24 Å and 11 La at 3.45 to 4.11 Å", "Ru": "8 La (2 at 2.86, 2 at 3.01 and 4 at 3.09 Å) and 1 Ru at 2.90 Å", "Ir": "10 La (8 at 3.24 and 2 at 3.50 Å)"}, "lowest_mixture_of_other_formulas": [{"formula": "La2Ru", "space_group": "Pnma", "share_of_atoms": 0.5, "formation_energy_eV_per_atom": -0.319, "structure_is_from": "OQMD"}, {"formula": "La5Ir3", "space_group": "P4/ncc", "share_of_atoms": 0.333, "formation_energy_eV_per_atom": -0.729, "structure_is_from": "the Materials Project"}, {"formula": "LaRu", "space_group": "P6_3/mmc", "share_of_atoms": 0.167, "formation_energy_eV_per_atom": -0.244, "structure_is_from": "OQMD"}], "energy_above_that_mixture_meV_per_atom": 67}, "structure": {"cell": {"a": 7.7, "c": 14.015}, "sites": [["La", "4c", 0, 0, 0], ["La", "16l", 0.1746, 0.6746, 0.1391], ["Ru", "8h", 0.367, 0.867, 0], ["Ir", "4a", 0, 0, 0.25]], "relaxed_in": "r²SCAN", "before_relaxation": {"source": "a calculated one from the Alexandria database", "space_group": "I4/mcm", "cell": {"a": 7.714, "c": 14.058}, "sites": [["La", "4c", 0, 0, 0], ["La", "16l", 0.1724, 0.6724, 0.14], ["Ru", "8h", 0.3664, 0.8664, 0], ["Ir", "4a", 0, 0, 0.25]]}}, "notes_on_the_results": {"notes": ["No lower state came from starting with parallel or opposed spins."]}, "run_times": {"relaxation_and_ground_state": ["The learned potential PET-MAD, first guess at the structure, which DFT may not use (16 atoms): 13 s on 4 vCPUs (Intel Xeon).", "r²SCAN single point, 14 runs (16 atoms): from 21 s (75 k-points, light settings) to 55 s (75 k-points, spin-polarised, light settings) on 4 vCPUs (Intel Xeon), summing to 10 min.", "r²SCAN single point, 6 runs: from 17 s (16 atoms, 245 k-points) to 54 s (16 atoms, 75 k-points, spin-polarised, light settings) on 16 vCPUs (Intel Xeon), summing to 3.4 min.", "r²SCAN relaxation (16 atoms, 5×5×5 k-mesh, 6 steps): 19 s on 16 vCPUs (Intel Xeon).", "r²SCAN single point with band energies (16 atoms, 5×5×5 k-mesh, bands at 70 k-points): 26 s on 16 vCPUs (Intel Xeon).", "r²SCAN single point with density of states (16 atoms, 75 k-points, 600-point k-mesh for the density of states): 23 s on 16 vCPUs (Intel Xeon).", "r²SCAN+SOC single point with density of states (16 atoms, 75 k-points, 600-point k-mesh for the density of states): 1.9 min on 16 vCPUs (Intel Xeon).", "Together these used 2.4 vCPU-hours."]}}